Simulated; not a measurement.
{"material": "amorphous Ge₃₁As₂₆S₂₃Se₂₀", "family": "selector and phase-change alloys", "design": {"base": "As", "second": "Ge", "second_percent": 31, "third": "S", "third_percent": 23, "fourth": "Se", "fourth_percent": 20}, "nominal_atomic_percent": {"As": 26.0, "Ge": 31.0, "S": 23.0, "Se": 20.0}, "method": "One cell of this glass, which learned potentials quenched from the melt and DFT then relaxed. One cell's values scatter about the glass's. The melts were cooled under a load, which was chosen to bring six trial glasses near their measured densities. So fast a quench leaves more disorder than a real glass has, and the composition may really crystallise or unmix. VASP then calculated the cells in r²SCAN+rVV10 at one k-point, without spin. A cell counts as relaxed if no force is over 0.15 eV/Å. A learned potential proposes how the ions follow a strain or a field, and directions in which it slides are pinned. That can leave one cell's modulus a fifth too high. The moduli are Voigt's averages, an upper bound. Neighbours are counted within 0.4 Å of the sum of their covalent radii but not across four-membered rings, and their means are over the atoms. The mean bond length averages each kind of bond's median. The formation energy is from the elements' crystals and molecules, whose runs had their own cutoff and k-meshes, with no correction. The electrons' responses are plain r²SCAN's. The spectrum is of independent electrons on a finer mesh, with the empty bands raised by HSE06's shift. Tauc's line is fitted where α is 100,000 to 400,000 per cm. The index is at 1550 nm, from that spectrum alone. The index leaves out the defects' absorption, below the Tauc gap or under 0.25 eV in r²SCAN. A nearly gapless cell's index can be a fifth from the others'.", "check_against_measurements": {"summary": "Against measurements on chalcogenide films and glasses, this method's mean error, and its root-mean-square error in a change, were: density 3% low and 4% (32 cases, and 1 with no value); Young's modulus 14% low and 20% (32 cases); index 7% high and 11% (18 cases); dielectric constant κ 4% high and 24% (8 cases, and 2 with no value); Tauc gap 22% low and 29% (27 cases). Over amorphous materials of all sorts, they were 1% high and 2% for 50 bond lengths, and 1% high and 13% for 53 coordination numbers. Between like materials the Tauc gap did no better than predicting no change. There were too few cases to judge dielectric constant κ. No formation energy or thermal conductivity was compared.", "properties": {"density": {"bar": "met", "least_change_taken_as_resolved": "10%"}, "Young's modulus": {"bar": "missed, with an error in a change of 20%, against a bar of 13% and 44% for predicting no change", "least_change_taken_as_resolved": "22%"}, "refractive index": {"bar": "missed, with an error in a change of 11%, against a bar of 3.5% and 22% for predicting no change", "least_change_taken_as_resolved": "13%"}, "mean bond length": {"bar": "missed, with an error in a change of 2.7% among films, against a bar of 2% and 22% for predicting no change", "least_change_taken_as_resolved": "4%"}, "mean coordination number": {"bar": "missed, with an error in a change of 13% (15% among films), against a bar of 10% and 69% for predicting no change", "least_change_taken_as_resolved": "17%"}}, "failed": {"Tauc gap, between like materials": "an error in a change of 29%, against a bar of 9% and 24% for predicting no change"}}, "atoms_in_the_cell": {"As": 26, "Ge": 31, "S": 23, "Se": 20}, "density_g_per_cm3": 4.215, "youngs_modulus_gpa": 30.844, "mean_coordination": 2.86, "mean_bond_length_angstrom": 2.39, "formation_energy_ev_per_atom": -0.098, "refractive_index": 3.114, "tauc_gap_ev": 1.1, "bulk_modulus_gpa": 20.784, "shear_modulus_gpa": 12.312, "hse06_gap_between_levels_at_gamma_ev": 1.047, "failures": ["It gave no response to a field. Its Born charges missed their sum rule by over 0.1 e an atom, as a stalled run's can, and it is left out."], "structure_from_the_learned_potential": {"cubic_cell_side_angstrom": 13.779, "positions_angstrom": {"As": [[9.689, 9.748, 8.583], [7.559, 1.557, 12.569], [3.721, 3.535, 7.808], [7.877, 6.092, 3.24], [4.044, 12.411, 11.007], [5.231, 9.719, 7.652], [11.286, 11.765, 11.866], [3.463, 1.054, 8.312], [5.994, 12.932, 6.028], [6.861, 4.429, 10.486], [11.317, 8.248, 9.681], [7.813, 12.968, 13.385], [9.966, 1.654, 12.004], [1.671, 1.688, 13.043], [7.385, 11.974, 11.117], [4.465, 1.035, 10.585], [12.614, 4.834, 2.044], [1.252, 13.028, 12.986], [9.599, 11.894, 10.079], [10.243, 13.427, 13.417], [1.377, 0.983, 9.694], [4.855, 11.183, 2.693], [13.039, 2.366, 12.667], [10.411, 5.41, 6.284], [12.537, 2.466, 1.395], [1.587, 12.478, 10.591]], "Ge": [[11.815, 5.579, 13.593], [6.82, 11.38, 4.251], [13.291, 9.897, 9.883], [11.498, 12.302, 5.843], [3.662, 1.764, 4.016], [10.168, 0.602, 9.775], [4.661, 5.427, 9.508], [9.301, 0.391, 4.958], [7.994, 5.997, 8.961], [7.583, 7.48, 13.449], [7.71, 8.525, 3.088], [1.664, 4.88, 7.081], [6.857, 0.555, 10.464], [2.124, 0.07, 4.9], [12.837, 2.906, 4.434], [3.614, 12.012, 5.893], [9.811, 4.373, 2.07], [6.732, 2.559, 2.822], [8.056, 8.356, 9.788], [4.012, 5.367, 12.89], [5.697, 9.102, 1.769], [10.409, 10.792, 3.015], [5.479, 5.755, 2.915], [1.097, 1.67, 1.643], [4.643, 3.453, 5.542], [1.42, 6.873, 3.729], [0.728, 7.101, 8.858], [8.022, 5.399, 5.573], [0.16, 10.419, 3.072], [13.472, 0.404, 8.011], [0.055, 7.902, 1.145]], "S": [[9.579, 8.988, 2.001], [9.572, 12.697, 6.773], [13.279, 12.1, 7.195], [12.446, 13.348, 10.842], [8.667, 12.337, 3.216], [12.866, 8.402, 7.92], [5.417, 0.775, 2.956], [5.541, 3.984, 1.559], [6.701, 6.296, 7.092], [2.351, 3.113, 2.825], [1.026, 5.823, 1.485], [11.561, 0.126, 4.308], [3.265, 4.373, 11.067], [11.34, 10.242, 4.977], [10.685, 3.394, 5.313], [6.121, 6.06, 11.973], [4.278, 7.351, 1.971], [9.904, 4.921, 8.44], [2.374, 7.018, 7.336], [4.242, 5.508, 4.779], [8.983, 8.31, 11.814], [13.084, 8.026, 3.271], [7.551, 9.441, 5.117]], "Se": [[0.739, 1.683, 6.15], [6.063, 9.469, 13.308], [11.537, 1.741, 8.18], [0.176, 5.161, 5.187], [0.104, 4.797, 8.864], [3.614, 12.56, 13.382], [3.538, 10.157, 4.394], [8.067, 1.47, 8.686], [9.579, 4.852, 13.457], [5.654, 8.884, 9.864], [6.539, 11.72, 7.974], [1.196, 13.288, 2.777], [1.541, 9.652, 0.992], [13.344, 4.669, 12.059], [3.04, 10.863, 7.905], [7.054, 3.083, 5.306], [12.068, 7.914, 13.385], [8.872, 2.081, 2.09], [1.158, 8.206, 10.825], [12.137, 11.279, 1.542]]}}, "structure_relaxed_by_dft": {"cubic_cell_side_angstrom": 13.693, "positions_angstrom": {"As": [[9.666, 9.758, 8.509], [7.403, 1.511, 12.546], [3.739, 3.448, 7.799], [7.686, 5.875, 3.165], [4.049, 12.28, 10.894], [5.167, 9.657, 7.572], [11.128, 11.604, 12.011], [3.44, 0.948, 8.218], [5.927, 12.856, 5.926], [6.916, 4.425, 10.436], [11.289, 8.235, 9.632], [7.519, 12.789, 13.308], [9.861, 1.576, 12.144], [1.727, 1.674, 13.015], [7.295, 11.793, 11.0], [4.47, 0.995, 10.496], [12.026, 4.56, 2.055], [1.342, 12.928, 12.979], [9.563, 11.774, 10.113], [9.944, 13.215, 13.518], [1.38, 0.92, 9.618], [4.829, 11.123, 2.646], [13.039, 2.371, 12.498], [10.322, 5.383, 6.115], [12.358, 2.27, 1.269], [1.597, 12.355, 10.553]], "Ge": [[11.714, 5.559, 13.494], [6.794, 11.307, 4.166], [13.256, 9.902, 9.731], [11.393, 12.219, 5.777], [3.757, 1.754, 4.017], [10.203, 0.58, 9.9], [4.595, 5.309, 9.602], [9.285, 0.489, 4.806], [7.989, 5.995, 8.863], [7.564, 7.473, 13.304], [7.656, 8.34, 2.981], [1.727, 4.8, 7.094], [6.851, 0.494, 10.397], [2.19, 0.079, 4.856], [12.774, 2.913, 4.386], [3.563, 11.892, 5.813], [9.501, 4.354, 1.767], [6.486, 2.853, 2.784], [8.02, 8.333, 9.727], [4.058, 5.766, 12.916], [5.645, 9.039, 1.707], [10.319, 10.687, 2.976], [5.27, 5.645, 2.616], [1.079, 1.723, 1.702], [4.77, 3.4, 5.558], [1.429, 6.757, 3.757], [0.822, 7.093, 8.807], [7.91, 5.206, 5.562], [0.186, 10.302, 3.138], [13.404, 0.397, 7.921], [0.164, 7.776, 1.165]], "S": [[9.545, 8.862, 1.934], [9.486, 12.756, 6.676], [13.139, 11.987, 7.188], [12.299, 13.218, 11.035], [8.612, 12.25, 3.078], [12.835, 8.343, 7.834], [5.356, 0.854, 2.728], [5.131, 4.218, 0.94], [6.759, 6.458, 6.99], [2.301, 3.125, 2.965], [1.143, 5.801, 1.538], [11.567, 0.11, 4.234], [3.403, 4.281, 11.306], [11.184, 10.133, 4.968], [10.629, 3.299, 5.317], [6.194, 6.207, 11.738], [4.098, 7.481, 2.145], [9.93, 4.969, 8.32], [2.436, 6.965, 7.25], [4.336, 5.426, 4.693], [8.961, 8.501, 11.744], [13.018, 7.954, 3.272], [7.518, 9.343, 4.991]], "Se": [[0.781, 1.655, 6.119], [5.877, 9.345, 13.125], [11.524, 1.761, 8.26], [0.152, 5.099, 5.276], [0.26, 4.781, 8.958], [3.737, 12.548, 13.287], [3.577, 10.012, 4.363], [8.155, 1.398, 8.695], [9.415, 5.01, 13.135], [5.575, 8.753, 9.75], [6.47, 11.666, 7.907], [1.184, 13.219, 2.783], [1.543, 9.644, 1.029], [13.429, 4.718, 12.147], [2.97, 10.79, 7.846], [7.118, 2.942, 5.78], [12.064, 7.881, 13.322], [8.658, 2.146, 1.96], [1.314, 8.295, 10.713], [12.101, 11.163, 1.556]]}}, "run_times": ["melt and quench on a learned NEP in LAMMPS, and an anneal on PET-MAD-S 1.6, 6 runs (100 atoms): 1,226 to 1,276 s each on 4 vCPUs (AMD EPYC).", "r²SCAN+rVV10 relaxation in VASP, 6 runs (100 atoms): 241 to 995 s each on 16 vCPUs (AMD EPYC, Intel Xeon).", "r²SCAN response to a field in VASP, 4 runs (100 atoms): 1,120 to 2,297 s each on 16 vCPUs (AMD EPYC, Intel Xeon).", "r²SCAN+rVV10 elastic constants in VASP, 6 runs (100 atoms): 672 to 1,538 s each on 16 vCPUs (AMD EPYC, Intel Xeon).", "HSE06 levels in VASP, 4 runs (100 atoms): 131 to 169 s each on 16 vCPUs (AMD EPYC, Intel Xeon).", "r²SCAN optical spectrum in VASP, 4 runs (100 atoms): 347 to 675 s each on 16 vCPUs (AMD EPYC, Intel Xeon).", "r²SCAN+rVV10 force constants in VASP, 3 runs (100 atoms): 363 to 948 s each on 16 vCPUs (AMD EPYC, Intel Xeon)."]}